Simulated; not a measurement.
{"formula": "GeSe2", "space_group": "I-42d", "property": "point defect", "of": {"defect": "interstitial H"}, "method": {"name": "r²SCAN+rVV10 supercell at one k-point, searched from several starting structures in PBEsol, corrected for its size, and set against HSE06's band edges, with the energies of the states that are stable or nearly so from a larger supercell of 96 atoms", "program": "VASP 6.6.1, with our DFT code for the band edges and the permittivity, and pydefect 0.10.1 for the correction", "known_error": "This sort of defect wasn't checked systematically, but donors' levels deeper than 0.1 eV were 0.4 eV from measured ones on average, and anion vacancies' 0.6 eV; formation energies were 0.5 eV off for Schottky and Frenkel pairs, nearly all in halides, and a like calculation of neutral oxygen vacancies was 0.8 eV off; those tests had no larger supercell."}, "notes": ["Charges from +1 to −1 were calculated, in a supercell of 48 atoms whose images lie 11.6 Å apart. There, at one mean-value k-point, away from Γ, VASP relaxed twelve defect structures with PBEsol, and then, with r²SCAN+rVV10, the best at each charge that the defect held. A relaxation stops, often at its first step in the second functional, once it is predicted to gain under 4 meV more in the first or 8 meV in the second, and that gain is counted. One that runs out of steps may have up to 50 meV left. The size correction (after Kumagai and Oba) uses a static permittivity of 9.4 to 10.5 by axis.", "H₂ is taken as no richer than at 1000 K and 1 bar, and all else is at 0 K.", "Only the nearest neighbours are listed, so longer bonds may be left out.", "The remaining notes are on the crystal's structure and ground state.", "The gap in r²SCAN+rVV10 is typically 20 to 30% too narrow, by our tests."], "caution": "Some of these results are doubtful; see the notes after them.", "values": {"host_band_gap_eV": 2.37, "stable_charges": [1, -1], "transition_levels": [{"charges": "+1/-1", "above_valence_band_eV": 1.43, "below_conduction_band_eV": 0.94}], "formation_energy_with_fermi_level_at_valence_band_top_eV": {"+1": 0.34, "-1": 3.2}, "formation_energy_with_fermi_level_in_mid_gap_eV": 1.52, "growth_for_these_energies": {"favours_the_defect": "most", "chemical_potentials_from_elements_at_0_K_eV": {"H": -0.71}, "in_equilibrium_with": ["H₂ gas at 1000 K and 1 bar"]}}, "structure": {"cell": {"a": 5.796, "c": 9.631}, "sites": [["Ge", "4a", 0, 0, 0], ["Se", "8d", 0.2475, 0.25, 0.125]], "relaxed_in": "r²SCAN+rVV10", "starting_structure": "a calculated one from the Materials Project"}, "ground_state": {"method": "r²SCAN+rVV10", "program": "our DFT code", "energy_above_hull_meV_per_atom": 0, "magnetic_order": "none"}, "notes_on_the_results": {"notes": ["Aligned by the mean electrostatic potential, HSE06's valence-band top lies 0.26 eV below r²SCAN+rVV10's, and its conduction-band bottom 0.30 eV above r²SCAN+rVV10's, whose gap is 1.80 eV with the supercell's settings. Unless it is said below, a deep level stays put while those edges move, so its depth changes by that edge's shift.", "With r²SCAN+rVV10, VASP also relaxed the states that are stable or nearly so in a larger supercell, of 96 atoms whose images lie 15.1 Å apart, and corrected them likewise. That changed their energies by +0.01 eV at +1, 0.00 eV at 0, −0.03 eV at 0 with the electron trapped and +0.02 eV at −1. The results include those changes, while the structures, the relaxation that follows a capture and any other state's energy are the first cell's. Counting from the valence-band top, the first cell alone gave (+1/−1) at 1.43 eV.", "The level (+1/−1) takes more than one electron at once (negative U), and there the charge 0 lies 0.16 eV higher with its electron self-trapped (and its self-interaction taken out).", "At a charge of +1, it has 1 Se at 1.49 Å. At a charge of −1, it has 1 Se at 1.53 Å.", "The following capture's numbers are only for information, and aren't settled, since one of its two states is never stable. At a charge of 0 the defect can capture a hole from the valence-band top, which frees 1.59 eV. The atoms then move, by 7.1 amu^½ Å in mass-weighted distance, and give 0.68 eV to phonons, so the emission peaks at 0.91 eV. Of that relaxation, 0.06 eV is the correction for the cell's size, mostly for the ions' polarisation beyond it. The motion and its forces are only those within the cell. By the forces that set off that motion, the phonons' mean energy is 21 meV, and so the Huang–Rhys factor is 33. That makes the band 0.28 eV wide at half its height in the cold, and 0.45 eV at 300 K. The two states' parabolas cross 0.31 eV up, which is the classical barrier to capture without light. Any error in HSE06's gap passes into these energies. This capture is at the level (+1/0), 1.59 eV above the valence-band top and 0.78 eV below the conduction-band bottom. That isn't among the levels above, since the state at a charge of 0 misses being stable by 0.16 eV where it comes nearest. In that state the electron traps itself. 28% of its orbital is on one Ge, with 54% in all on four Se nearby. The Ge's 4 bonds to Se, of 2.35 to 2.50 Å, lengthen by between 0.08 and 0.30 Å. The Ge moves 0.23 Å relative to those neighbours.", "H is bonded at −1 as it is at +1, so it isn't a hydride there, and the two electrons are on the host.", "With the Fermi level at the valence-band top, the formation energy is 1.93 eV at a charge of 0. By these runs that charge is never stable."]}, "run_times": {"this_property": ["Our DFT code, r²SCAN single point, 2 runs (6 atoms): 5 s (75 k-points) and 11 s (245 k-points) on 4 vCPUs (Intel Xeon 6975P-C).", "Our DFT code, r²SCAN single point with band energies, 3 runs (6 atoms): from 4 s (5×5×5 k-mesh, bands at 4 k-points) to 8 s (75 k-points, bands at 29 k-points) on 4 vCPUs, summing to 18 s.", "Our DFT code, HSE06 single point with band energies (6 atoms, 75 k-points, bands at 8 k-points): 40 s on 16 vCPUs (AMD EPYC).", "Our DFT code, r²SCAN DFPT Γ-point phonons, permittivity and Born charges with their ground state (6 atoms, 5×5×5 k-mesh, 5×5×5 k-mesh for the density and further k-points of its own for the field's response): 64 s on 4 vCPUs (Intel Xeon 6975P-C).", "pydefect, finite-size charge corrections, 21 runs: 2 to 3 s each on 4 vCPUs (Intel Xeon), summing to 48 s.", "Its runs, timed or not, include those on the perfect crystal, and any on an element, but not those behind its hull of competing phases."]}}